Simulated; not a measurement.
{"formula": "Ca2YMgO", "space_group": "P4/mmm", "property": "electric field gradients and quadrupole couplings", "method": {"name": "r²SCAN", "program": "dft", "known_error": "In our tests on 74 crystals, 83 quadrupole couplings of various elements lay typically 10% from the measured ones, and within 25% four times in five, though small ones can be far off."}, "notes": ["The gradients are for atoms at rest. Vzz is the tensor's principal value of largest size. A coupling is the size of eQVzz/h, for the isotope's tabulated quadrupole moment Q (Stone, IAEA, INDC(NDS)-0833, 2021)."], "caution": "Some of these results are doubtful; see the notes after them.", "values": {"sites": {"Ca": {"Vzz_1e21_V_per_m2": 0.47, "asymmetry": 0.52, "isotope": "43Ca", "quadrupole_coupling_size_MHz": 0.461, "highest_NQR_line_MHz": 0.096}, "Y": {"Vzz_1e21_V_per_m2": -12.3, "asymmetry": 0.0}, "Mg": {"Vzz_1e21_V_per_m2": 1.06, "asymmetry": 0.0, "Vzz_axis": "along c", "isotope": "25Mg", "quadrupole_coupling_size_MHz": 5.12, "highest_NQR_line_MHz": 1.53}, "O": {"Vzz_1e21_V_per_m2": -2.14, "asymmetry": 0.0, "isotope": "17O", "quadrupole_coupling_size_MHz": 1.32, "highest_NQR_line_MHz": 0.397}}}, "structure": {"cell": {"a": 5.107, "c": 4.628}, "sites": [["Ca", "2e", 0, 0.5, 0.5], ["Y", "1a", 0, 0, 0], ["Mg", "1c", 0.5, 0.5, 0], ["O", "1b", 0, 0, 0.5]], "relaxed_in": "r²SCAN", "starting_structure": "a calculated one from the Alexandria database"}, "ground_state": {"method": "r²SCAN", "program": "dft", "energy_above_hull_meV_per_atom": 89, "magnetic_order": "none"}, "notes_on_the_results": {"notes": ["At Ca, Y and O, a coarser mesh of k-points may change the gradient by up to a quarter, or by 0.04 × 10²¹ V/m² where it is small."]}, "run_times": {"this_property": ["r²SCAN single point with electric field gradients, 2 runs (5 atoms): 12 s (3,072 k-points) and 13 s (1,458 k-points) on 4 vCPUs (AMD EPYC)."]}}